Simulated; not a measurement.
{"formula": "Sr(OH)2", "space_group": "Pnma", "property": "the cohesive energy, and the share of it that comes from correlation", "method": {"name": "AFQMC on cohesion, starting from the crystal as relaxed in r²SCAN", "program": "Our DFT code; VASP 6.6.1", "as_run": ["Our DFT code calculated the energy by auxiliary-field quantum Monte Carlo (AFQMC) for the structure that r²SCAN relaxed, in a supercell of 20 atoms at one k-point, with a basis made from PBEsol's orbitals. VASP carried it to the infinite crystal by the random-phase approximation (RPA) on Hartree–Fock orbitals."], "by_quantity": ["cohesive energy: AFQMC"], "in_general": "Auxiliary-field quantum Monte Carlo (AFQMC), without a constraint, in a supercell of up to 168 electrons, carried to the infinite crystal by Hartree–Fock and the random-phase approximation (RPA). It leaves out vibrations and spin–orbit coupling. Our DFT code does the random walk, with harder atomic datasets than a ground state's, at their own cutoff. VASP gives Hartree–Fock and the RPA. Our own scripts choose the supercells, extrapolate in the basis and the k-mesh, and add the parts.", "caveats": ["The error is judged from tests against measurements, the walk's noise and the supercell's shape."]}, "notes": ["Our DFT code calculated the energy by auxiliary-field quantum Monte Carlo (AFQMC) for the structure that r²SCAN relaxed, in a supercell of 20 atoms at one k-point, with a basis made from PBEsol's orbitals. VASP carried it to the infinite crystal by the random-phase approximation (RPA) on Hartree–Fock orbitals."], "caution": "Some of these results are doubtful; see the notes after them.", "structure": {"cell": {"a": 9.833, "b": 3.915, "c": 6.041}, "sites": [["Sr", "4c", 0.1602, 0.25, 0.102], ["O", "4c", 0.3737, 0.25, 0.8706], ["O", "4c", 0.3939, 0.25, 0.3473], ["H", "4c", 0.4093, 0.25, 0.1885], ["H", "4c", 0.4717, 0.25, 0.8718]], "relaxed_in": "r²SCAN", "starting_structure": "a calculated one from the Materials Project"}, "values": {"cohesive_energy_by_AFQMC_in_eV_per_atom": 4.36, "correction_by_AFQMC_to_the_cohesive_energy_in_eV_per_atom": -0.04, "share_of_the_cohesive_energy_that_comes_from_correlation_in_%": 32}, "notes_on_the_results": {"notes": ["Cohesive energy by AFQMC: 4.36 ± 0.08 eV per atom, from free atoms that are calculated in the same way, without zero-point motion.", "r²SCAN itself gives 4.40 eV per atom, so the correction by AFQMC is −0.04 ± 0.08.", "That correction is no more than its error, so it doesn't settle whether the two methods disagree.", "On the same structure, Hartree–Fock gives 2.96 eV per atom, and with the RPA's correlation on its orbitals it gives 4.09. The walk adds 0.27 to that, since at a complete basis the RPA overstates the free atoms' correlation more than the crystal's. So correlation gives 32 ± 1% of the cohesive energy.", "The error is judged from tests against measurements, the walk's noise and the supercell's shape. Much of it cancels between two forms of one formula, whose corrections have differed by about 0.02 eV per atom in our runs. The walk had 286 orbitals, and was carried to a complete basis by walking with more for each electron in the same cell. The last part of that way is by a rule that we fitted on smaller crystals and free atoms. It adds 0.34 eV per atom to the walk's correction of the crystal's energy by the RPA, which the free atoms' calculated part largely cancels."], "on_the_method": {"uncertainty_of_the_calculation": {"cohesive energy": "0.08 eV per atom"}}}, "run_times": {"this_calculation": ["Our DFT code, PBEsol ground state (20 atoms, 16 k-points): 4 s on 4 vCPUs (AMD EPYC).", "Our DFT code, free-projection AFQMC energy with its PBEsol orbitals (20 atoms, 1 k-point, 88 correlated electrons, 286 orbitals, statistical error of 0.5 meV per atom): 44 min on 32 vCPUs (Intel Xeon).", "Our DFT code, free-projection AFQMC energy with its PBEsol orbitals (20 atoms, 1 k-point, 88 correlated electrons, 528 orbitals, statistical error of 0.6 meV per atom): 2.5 h on 60 vCPUs (AMD EPYC)."]}}